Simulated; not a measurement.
{"formula": "Na4UO2(CO3)3", "space_group": "Cc", "property": "orbital make-up of the electronic states", "method": {"name": "r²SCAN, with Löwdin's projections of the states", "program": "our DFT code", "known_error": "In our tests on 61 crystals, our DFT code and VASP agreed within 0.05 eV on a centre and 1 point on a share nine times in ten, but another choice of orbitals often changes a share by 10 to 60% of itself, and typically moves a centre by 0.1 eV, or by 0.3 for an early metal's d and 0.7 for a metal's p."}, "notes": ["Our DFT code projects the states on free atoms' orbitals, made orthogonal by Löwdin's method, and our own script averages over energy, so counts and shares are approximate.", "A shell's centre is the mean energy of the middle 80% of its filled states, over all its element's atoms, and its marks are the means around their 10% and 90% points. Its count includes its share of the bonds, so a formally empty shell has one too.", "What a shell has below the lowest energy that is counted, as in the 2s bands of N, O and F, is left out, so its count can be short.", "Energies are from the valence-band top, and states are counted down to −12 eV. A shell may have gaps between its marks, so its centre is a mean and needn't be a level. Weight in a distant band can pull a mark far out, and the centre too.", "In reality the 5f states of U are much changed by spin–orbit coupling and by correlation, which are left out, so their figures are only a rough guide.", "The shares of the highest filled and the lowest empty state are means over any states that are degenerate with them. Those within 0.3 eV can differ, since a flatter band nearby can outweigh that state.", "The rest of the states lies in shells that aren't named, such as most elements' outer s, or in no orbital, as between the atoms. Most metals' empty p shells aren't projected on, so their neighbours' counts and shares take in part of that weight.", "The d shell of U is wide enough to take in part of the neighbours' states, so its weight in the filled states can be too high.", "The remaining notes are on the crystal's structure and ground state.", "Where empty 5f levels set the gap, that in r²SCAN can be far narrower than a hybrid functional's, and we haven't tested it against measurement.", "With spin–orbit coupling a gap in r²SCAN is usually too narrow, so it needn't be nearer the real one than the gap without."], "structure": {"cell": {"a": 9.26, "b": 16.042, "c": 6.42, "beta": 92.13}, "sites": [["Na", "4a", 0, 0.0039, 0], ["Na", "4a", 0.0886, 0.2186, 0.7919], ["Na", "4a", 0.1312, 0.4364, 0.7944], ["Na", "4a", 0.285, 0.1518, 0.2121], ["U", "4a", 0.0022, 0.3338, 0.2567], ["C", "4a", 0.2942, 0.036, 0.7953], ["C", "4a", 0.3011, 0.3729, 0.2201], ["C", "4a", 0.41, 0.3357, 0.7376], ["O", "4a", 0.0418, 0.1878, 0.2004], ["O", "4a", 0.1981, 0.4283, 0.1948], ["O", "4a", 0.2, 0.0199, 0.2931], ["O", "4a", 0.2548, 0.2973, 0.243], ["O", "4a", 0.2646, 0.1145, 0.8297], ["O", "4a", 0.3239, 0.2748, 0.7812], ["O", "4a", 0.3717, 0.4105, 0.7323], ["O", "4a", 0.4323, 0.3918, 0.2236], ["O", "4a", 0.4293, 0.0218, 0.7613], ["O", "4a", 0.4738, 0.1639, 0.473], ["O", "4a", 0.5304, 0.1679, 0.0407]], "relaxed_in": "r²SCAN", "starting_structure": "a measured one from the Crystallography Open Database"}, "values": {"filled_shells": {"U 6d": {"electrons_per_atom": 1.7, "centre_eV": -3.52, "lower_mark_eV": -6.1, "upper_mark_eV": -1.1}, "U 5f": {"electrons_per_atom": 2.5, "centre_eV": -1.65, "lower_mark_eV": -3.3, "upper_mark_eV": -0.3}, "C 2p": {"electrons_per_atom": 1.4, "centre_eV": -5.35, "lower_mark_eV": -6.0, "upper_mark_eV": -4.4}, "O 2p": {"electrons_per_atom": 4.7, "centre_eV": -2.48, "lower_mark_eV": -6.1, "upper_mark_eV": -0.4}}, "shares_within_0.3_eV_of_the_valence_band_top_percent": {"O 2p": 91, "U 5f": 4, "U 6d": 2, "the rest": 3}, "shares_within_0.3_eV_of_the_conduction_band_bottom_percent": {"U 5f": 96, "O 2p": 3, "the rest": 1}, "shares_of_the_highest_filled_state_percent": {"O 2p": 93, "U 6d": 3, "U 5f": 1, "the rest": 3}, "shares_of_the_lowest_empty_state_percent": {"U 5f": 96, "O 2p": 3, "the rest": 1}}, "ground_state": {"method": "r²SCAN", "program": "our DFT code", "energy_above_hull_meV_per_atom": 0, "magnetic_order": "none"}, "run_times": {"this_property": ["Our DFT code, r²SCAN single point with density of states (38 atoms, 36 k-points, 441-point k-mesh for the density of states): 2.8 min on 16 vCPUs (AMD EPYC)."]}}